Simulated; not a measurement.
{"material": "amorphous SiO₂/largely crystalline HfO₂ with an oxide layer of 50% Gd and 50% Sm, at 3.6×10¹⁴ cations/cm²", "family": "thinner and thicker dipole layers between amorphous silica and largely crystalline hafnia", "design": {"dopant": "Sm", "codopant": "Gd", "share": 50, "cations": 4}, "added_cations_1e14_per_cm2": {"Gd": 1.81, "Sm": 1.81}, "method": "Learned potentials made this structure. NEP89 quenched the two films, and PET-MAD relaxed them, and then, with every mass set to 25 u, melted the middle of the stack at 5000 K, held it at 3200 K for 4.5 ps, cooled it to 1400 K in 9 ps and then to 100 K, and relaxed it. r²SCAN in VASP at 420 eV (PAW, Γ point, dipole correction) then relaxed it for up to 12 steps, towards 0.12 eV/Å. Atoms tagged 0 stayed where the potentials put them, and those tagged 2 moved as one body. A threshold shift is the vacuum step of a blank, which is the same stack with a layer of HfO₂, less this stack's. The learned potential is poor for open 4f shells, so it melted Y in place of Gd, and only the DFT relaxation tells the two apart. There Gd is trivalent, with its 4f electrons held in the core, so their levels are left out of the gap. The learned potential is poor for open 4f shells, so it melted Y in place of Sm, and only the DFT relaxation tells the two apart. There Sm is trivalent, with its 4f electrons held in the core, so their levels are left out of the gap. Our DFT code has no PAW file of Eu, Gd or Yb with 4f in the core, so VASP calculated these cells. The undoped ones are our DFT code's. The blank's layer has as many cations as this one. What HSE06 adds to the blank is taken from a blank with eight. No cell was tested for whether bonds still join the silica to the hafnia.", "check_against_measurements": "At this dose the method failed its check. With La, Al and Y, mean shifts from the blank were 0.165 V off, where predicting no shift gives 0.166, though the three came out in the measured order. From the stack with no layer, which wasn't the check's zero, they were 0.05 V off. The measured values were interpolated or scaled from other doses, and the other elements and quantities are unchecked at this one. Measured with Gd alone, in other stacks: about −0.35 V from a cap of unknown dose, though +0.11 V without the gate's silicon overlayer (Caraveo-Frescas et al., Applied Physics Letters, 2012). No measured shift was compared for Sm.", "limits": "There is no silicon channel, gate metal or fixed charge, and the layer was put at the interface by hand. The potentials have no explicit long-range electrostatics. PET-MAD's energies favour large dipoles more than r²SCAN's do, so it probably exaggerates differences between layers. The slab's free faces can set its gap. The melt's height is fixed by an assumed volume for each oxide, which the added thickness mostly repeats.", "note": "This is one small glass. Its step scatters from glass to glass by 0.6 to 1.2 V, depending on the layer, so only the mean of many is a prediction. A state's shares are of its weight inside VASP's PAW spheres, and another division would give other shares.", "caution": "Some of these results are doubtful; see the notes after them.", "zero_of_the_shifts": "The blank only adds HfO₂ to HfO₂, which should shift nothing, yet its vacuum step lies 0.21 ± 0.05 V from that of the stack with no layer, for an unknown cause. So the zero of these shifts is unsure by about that much, and those from the blank were mostly more negative than the measured ones.", "threshold_shift_of_all_cells_V": {"mean": -0.301, "standard_error": 0.076, "cells": 128, "mean_from_the_stack_with_no_layer": -0.088}, "r2SCAN": {"vacuum_step_hafnia_less_silica_eV": -1.615, "slab_gap_eV": 4.197, "highest_filled_state_shares": {"O": 0.94, "Si": 0.0, "Hf": 0.05, "Sm": 0.0, "Gd": 0.0}, "lowest_empty_state_shares": {"O": 0.15, "Si": 0.0, "Hf": 0.85, "Sm": 0.0, "Gd": 0.0}, "threshold_shift_V": 0.204, "largest_force_left_eV_per_angstrom": 0.218, "dopants": {"Gd": {"effective_coordination_number": 5.03, "oxygen_bond_angstrom": 2.276, "share_of_its_oxygens_on_Si": 1.0, "share_of_its_oxygens_on_Hf": 0.1}, "Sm": {"effective_coordination_number": 5.6, "oxygen_bond_angstrom": 2.342, "share_of_its_oxygens_on_Si": 0.42, "share_of_its_oxygens_on_Hf": 0.83}}, "Si_O_Si_bridges": 39, "oxygens_on_one_Si": 18, "O_O_bonds": 0}, "structure_from_the_learned_potentials": {"cell_angstrom": [10.5, 10.5, 28.0], "elements": "O Si O Si O O Si Si O Si O Si O O O O Si O O O O Si Si O O O Si O O O O O Si O O O O Si O O O O Si O O Si Si Si O O O Si O O Si O O O O O O Si Si O O O O O Si Si Si Si O Hf O O Hf O O O Hf Hf O O O Hf O Hf O Hf O O Hf O O O O Hf O O O O O Hf Hf O O Hf Hf O O Hf Hf O Hf O O Hf O O O O O O O O Hf O Hf O Hf O O O O O O Hf O O O Hf Hf Hf Sm Sm O O O O O Gd O Gd", "tags": "0011100001111100010101111001100101010111011010111111001101100000000000111122222221121211112122221211111121212222222221211112222111221212111121111111111111", "positions_angstrom": [[10.264, 2.8, 5.6], [2.263, 7.018, 7.144], [0.676, 5.324, 12.966], [6.876, 8.588, 13.862], [3.868, 7.6, 11.121], [3.798, 2.827, 8.389], [10.419, 5.594, 7.64], [8.931, 3.667, 6.109], [3.517, 6.931, 6.141], [4.51, 7.168, 12.548], [6.223, 2.128, 9.567], [4.618, 2.542, 9.75], [7.118, 3.966, 11.822], [6.293, 8.436, 15.376], [2.628, 7.058, 8.725], [5.298, 7.05, 7.965], [6.586, 6.3, 8.557], [0.554, 0.488, 11.027], [7.691, 7.498, 8.622], [9.008, 6.469, 10.756], [1.378, 5.684, 6.961], [0.617, 1.824, 11.988], [6.664, 0.787, 14.8], [9.078, 2.671, 10.115], [1.485, 1.453, 13.31], [4.754, 1.205, 6.448], [3.985, 2.627, 6.785], [8.257, 7.754, 13.744], [10.403, 2.701, 15.216], [5.816, 10.239, 8.418], [1.142, 0.468, 6.23], [7.788, 7.707, 18.653], [9.658, 3.0, 8.67], [6.766, 10.492, 10.963], [2.437, 2.69, 6.236], [1.364, 3.208, 11.411], [10.167, 6.987, 8.416], [5.828, 4.775, 11.265], [4.601, 3.76, 10.81], [7.26, 10.172, 13.76], [7.506, 3.908, 5.322], [1.442, 8.368, 10.712], [5.798, 0.494, 9.832], [3.308, 9.922, 7.54], [0.203, 7.229, 14.834], [5.055, 7.336, 6.378], [0.532, 9.605, 10.122], [9.073, 7.495, 9.525], [6.252, 5.686, 10.007], [9.674, 2.328, 12.527], [9.516, 9.0, 10.006], [1.911, 4.584, 12.14], [1.452, 8.335, 6.636], [1.031, 9.946, 8.637], [2.501, 7.176, 10.339], [4.254, 1.011, 10.266], [5.306, 8.948, 6.154], [2.206, 5.668, 10.94], [5.228, 5.722, 12.421], [5.923, 6.235, 5.512], [10.247, 4.506, 8.822], [1.723, 9.815, 7.215], [6.281, 4.722, 6.084], [6.855, 5.044, 7.573], [4.933, 3.802, 6.156], [8.547, 2.899, 7.491], [9.44, 5.187, 6.418], [0.447, 2.175, 8.085], [0.943, 2.064, 6.515], [4.836, 10.209, 7.113], [0.937, 1.469, 14.837], [9.094, 6.773, 14.761], [1.986, 4.917, 16.433], [0.734, 8.802, 16.391], [0.618, 6.178, 22.614], [0.613, 8.62, 22.676], [9.368, 2.232, 22.253], [2.364, 6.227, 20.656], [4.114, 6.177, 22.613], [2.365, 0.98, 20.672], [2.364, 7.473, 22.245], [4.126, 2.39, 15.616], [7.031, 0.455, 16.371], [9.364, 8.952, 20.862], [9.485, 9.678, 17.152], [5.867, 2.232, 22.253], [5.816, 6.268, 17.296], [5.865, 0.758, 18.444], [8.648, 7.208, 16.291], [2.228, 6.244, 18.198], [5.862, 6.231, 20.655], [2.16, 2.081, 15.76], [0.617, 4.815, 21.137], [2.365, 3.698, 20.856], [7.616, 8.62, 22.678], [0.615, 3.377, 22.672], [2.35, 7.323, 16.203], [9.365, 7.476, 22.246], [4.15, 10.392, 19.18], [5.748, 9.111, 17.79], [0.505, 7.41, 18.013], [5.449, 3.748, 16.143], [4.076, 4.877, 18.96], [9.25, 6.181, 18.365], [4.115, 10.067, 21.154], [7.653, 10.363, 18.988], [9.368, 6.228, 20.659], [0.616, 3.526, 17.185], [7.616, 10.068, 21.156], [5.867, 3.703, 20.858], [7.616, 0.935, 22.63], [2.366, 2.23, 22.254], [0.615, 10.067, 21.154], [9.369, 3.698, 20.854], [7.618, 4.814, 21.135], [0.618, 0.933, 22.63], [4.113, 8.618, 22.674], [9.438, 0.696, 18.552], [4.116, 0.932, 22.629], [4.228, 1.518, 17.344], [5.025, 0.894, 14.711], [6.59, 2.541, 18.371], [0.62, 4.985, 18.903], [5.866, 8.956, 20.866], [7.619, 3.377, 22.668], [5.866, 0.984, 20.672], [5.864, 7.474, 22.245], [2.412, 9.792, 16.946], [7.633, 8.883, 16.992], [1.659, 2.465, 18.419], [4.115, 4.814, 21.137], [2.364, 8.953, 20.863], [7.555, 5.048, 18.997], [9.366, 0.979, 20.673], [3.734, 7.575, 18.442], [7.613, 6.18, 22.608], [0.688, 10.36, 19.033], [2.478, 0.708, 18.464], [9.491, 4.836, 16.908], [7.293, 2.138, 14.192], [4.114, 3.375, 22.67], [5.79, 4.338, 18.06], [1.953, 5.973, 14.611], [5.72, 7.338, 18.883], [8.393, 3.466, 15.538], [4.156, 8.484, 16.346], [9.442, 2.314, 17.541], [2.877, 4.448, 13.455], [0.524, 10.459, 15.202], [5.694, 8.233, 12.846], [8.774, 5.266, 14.241], [9.277, 4.716, 11.852], [3.443, 7.158, 13.804], [7.731, 1.794, 11.677]]}, "structure_after_r2SCAN": {"cell_angstrom": [10.5, 10.5, 28.0], "elements": "O Si O Si O O Si Si O Si O Si O O O O Si O O O O Si Si O O O Si O O O O O Si O O O O Si O O O O Si O O Si Si Si O O O Si O O Si O O O O O O Si Si O O O O O Si Si Si Si O Hf O O Hf O O O Hf Hf O O O Hf O Hf O Hf O O Hf O O O O Hf O O O O O Hf Hf O O Hf Hf O O Hf Hf O Hf O O Hf O O O O O O O O Hf O Hf O Hf O O O O O O Hf O O O Hf Hf Hf Sm Sm O O O O O Gd O Gd", "tags": "0011100001111100010101111001100101010111011010111111001101100000000000111122222221121211112122221211111121212222222221211112222111221212111121111111111111", "positions_angstrom": [[10.264, 2.8, 5.6], [2.263, 7.018, 7.144], [0.715, 5.239, 12.885], [6.823, 8.798, 13.566], [3.86, 7.551, 11.052], [3.798, 2.827, 8.389], [10.419, 5.594, 7.64], [8.931, 3.667, 6.109], [3.517, 6.931, 6.141], [4.519, 7.125, 12.46], [6.222, 2.112, 9.552], [4.619, 2.516, 9.746], [7.139, 3.954, 11.72], [6.267, 8.588, 15.07], [2.628, 7.058, 8.725], [5.298, 7.05, 7.965], [6.586, 6.3, 8.557], [0.801, 0.365, 11.045], [7.691, 7.498, 8.622], [8.996, 6.514, 10.742], [1.378, 5.684, 6.961], [0.776, 1.714, 11.945], [6.295, 1.067, 14.444], [9.112, 2.69, 10.124], [1.642, 1.586, 13.343], [4.754, 1.205, 6.448], [3.985, 2.627, 6.785], [8.283, 8.125, 13.46], [10.202, 2.922, 14.884], [5.816, 10.239, 8.418], [1.142, 0.468, 6.23], [7.578, 7.905, 18.262], [9.658, 3.0, 8.67], [6.824, 10.413, 10.868], [2.437, 2.69, 6.236], [1.439, 3.121, 11.329], [10.167, 6.987, 8.416], [5.832, 4.746, 11.232], [4.59, 3.735, 10.806], [6.916, 10.416, 13.446], [7.506, 3.908, 5.322], [1.401, 8.242, 10.71], [5.814, 0.476, 9.825], [3.308, 9.922, 7.54], [0.136, 7.363, 14.568], [5.055, 7.336, 6.378], [0.582, 9.536, 10.117], [9.072, 7.529, 9.509], [6.218, 5.702, 9.999], [9.791, 2.024, 12.47], [9.535, 9.024, 9.997], [1.958, 4.468, 12.102], [1.452, 8.335, 6.636], [1.031, 9.946, 8.637], [2.494, 7.096, 10.323], [4.274, 0.99, 10.286], [5.306, 8.948, 6.154], [2.275, 5.581, 10.938], [5.205, 5.666, 12.407], [5.923, 6.235, 5.512], [10.247, 4.506, 8.822], [1.723, 9.815, 7.215], [6.281, 4.722, 6.084], [6.855, 5.044, 7.573], [4.933, 3.802, 6.156], [8.547, 2.899, 7.491], [9.44, 5.187, 6.418], [0.447, 2.175, 8.085], [0.943, 2.064, 6.515], [4.836, 10.209, 7.113], [0.663, 1.598, 14.669], [9.014, 7.016, 14.441], [1.924, 4.864, 16.137], [0.538, 8.993, 16.224], [0.395, 6.303, 22.08], [0.39, 8.745, 22.142], [9.144, 2.357, 21.719], [2.14, 6.352, 20.122], [3.89, 6.302, 22.079], [2.141, 1.105, 20.138], [2.14, 7.598, 21.711], [3.652, 2.814, 15.117], [6.6, 0.651, 15.988], [9.141, 9.077, 20.328], [9.258, 9.95, 16.742], [5.643, 2.357, 21.719], [5.458, 6.497, 16.824], [5.604, 1.024, 17.923], [8.543, 7.453, 15.976], [2.075, 6.372, 17.919], [5.638, 6.356, 20.121], [1.759, 2.096, 15.861], [0.394, 4.94, 20.603], [2.141, 3.823, 20.322], [7.392, 8.745, 22.144], [0.392, 3.502, 22.138], [2.133, 7.356, 16.016], [9.141, 7.601, 21.712], [3.876, 10.636, 18.64], [5.54, 9.309, 17.422], [0.286, 7.547, 17.739], [5.121, 4.012, 15.627], [3.752, 4.986, 18.472], [9.046, 6.407, 17.923], [3.892, 10.192, 20.62], [7.472, 10.644, 18.469], [9.144, 6.353, 20.125], [0.31, 3.648, 16.852], [7.393, 10.193, 20.622], [5.643, 3.828, 20.324], [7.393, 1.06, 22.096], [2.142, 2.355, 21.72], [0.392, 10.192, 20.62], [9.145, 3.823, 20.32], [7.395, 4.939, 20.601], [0.395, 1.058, 22.096], [3.89, 8.743, 22.14], [9.374, 0.992, 18.087], [3.893, 1.057, 22.095], [3.937, 1.985, 16.972], [4.694, 1.366, 14.285], [6.367, 2.805, 17.748], [0.447, 5.079, 18.481], [5.643, 9.081, 20.332], [7.395, 3.502, 22.134], [5.642, 1.109, 20.138], [5.641, 7.599, 21.711], [2.301, 9.915, 16.48], [7.459, 9.162, 16.678], [0.692, 2.271, 18.213], [3.891, 4.939, 20.603], [2.141, 9.078, 20.329], [7.29, 5.242, 18.433], [9.142, 1.104, 20.139], [3.546, 7.726, 18.187], [7.39, 6.305, 22.074], [0.546, 10.292, 18.446], [2.236, 0.947, 17.855], [9.419, 5.095, 16.475], [7.132, 2.312, 13.876], [3.891, 3.5, 22.136], [5.463, 4.545, 17.542], [1.822, 6.049, 14.483], [5.538, 7.56, 18.455], [7.96, 3.719, 15.383], [4.039, 8.487, 15.884], [8.998, 2.572, 17.043], [2.874, 4.275, 13.476], [0.25, 10.574, 14.909], [5.677, 8.225, 12.624], [8.622, 5.541, 13.901], [9.274, 4.709, 11.73], [3.438, 7.138, 13.715], [7.772, 1.715, 11.665]]}, "notes_on_the_results": {"known_limit": "Where our DFT code holds a lanthanide's 4f shell in the core, it uses pslibrary's PAW files with an added f projector. That projector was set by agreement with VASP, so a repeat in VASP isn't wholly independent. "}, "run_times": ["melt and quench of 2 cells with the learned potential PET-MAD, 64 runs (154 atoms): 2,703 to 4,880 s each on 4 vCPUs (AMD EPYC).", "r²SCAN relaxation in VASP, 128 runs (154 atoms): 825 to 3,685 s each on 16 vCPUs (AMD EPYC, Intel Xeon).", "HSE06 single point in VASP, 4 runs (154 atoms): 1,452 to 1,565 s each on 16 vCPUs (AMD EPYC)."]}